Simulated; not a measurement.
{"step": "AlClF2* → AlClF* + F*", "face": "γ-TiAl(110)", "about": "Part of a network of reactions for the thermal atomic layer deposition of TiAl on itself. The slab was cut from the crystal at rev-vdW-DF2's lattice (a = 2.808, c = 4.064 Å), and is 8.4 Å thick, with its lowest 57% of atoms held and Al outermost. Its indices are those of the usual four-atom cell, whose a is √2 times that one. In rev-vdW-DF2 it had the lowest surface energy, by only 1 to 3%, of 8 endings of 5 low-index faces that aren't polar, each in its smallest cell, at chemical potentials midway between those of the film's equilibria with its two neighbouring solids. In rev-vdW-DF2's tests of this slab with Cl, CO and an adatom, a finer k-mesh than the energies' moved an energy of adsorption by up to 0.02 eV (1.3%), a wider cell (where the site was the same) by 0.02 eV (1.4%), and more held layers by 0.09 eV (6.0%), where the percentages are of those energies' mean size. The film is taken to be this form of the crystal, though it may grow in another, or be amorphous. The clean slab has no moment in rev-vdW-DF2, but r²SCAN+rVV10 has a magnetic state that is 5 meV an atom lower, which isn't used.", "method": "Plane-wave PAW DFT in our DFT code. rev-vdW-DF2 made the structures and vibrations, from starts that learned potentials proposed, and r²SCAN+rVV10, optB88-vdW and RPBE are single points on those structures. optB88-vdW is close kin to rev-vdW-DF2, so their agreement shows little, and RPBE has no dispersion, so it binds large fragments too weakly. A star marks what is adsorbed. Each fragment is alone in its cell on a clean face, where a film that grows is crowded and rough. Energies are electronic, with no zero-point energy unless they say so. The slab is Al48Ti36, with its lowest 48 atoms held, in a cell of 1.37 nm² by 25 Å, with a dipole correction. Its k-mesh is 2×2 shifted for structures and 3×3 for energies, which are extrapolated from a Gaussian smearing of 0.2 eV. Each energy had a search for lower electronic states. rev-vdW-DF2's also tested for a magnet, and the other methods have spin only where it found one. Wavenumbers are with the slab held still, so by the reduced mass the stretch of a bond to one of its atoms is too low, by up to about half where that atom is much the lighter. Reactants and products are each at their lowest found, and apart, from runs that aren't among those timed here. Free molecules and solids were relaxed in rev-vdW-DF2 too, in cells and meshes of their own, and each method has one cutoff for them and the slab. Atoms count as bonded within 1.22 times the sum of their covalent radii plus 0.1 Å, and hollows of different stacking aren't told apart.", "search": "The learned potential PET-MAD began 18 scans and 40 guesses with the bonds half made, and refined the lowest, which it also tried at 24 other places. Another learned potential climbed from 32 copies of the lowest tops. DFT tried 4 of the lowest paths, and a lower one may exist. Moves between sites and conformers are taken to be faster than the step. One calculator jumped between all these structures, which is the likely cause of any warning on its trajectory's energy.", "known_errors": ["Against 15 barriers of small molecules on Ru, Rh, Ir and NiAl, derived from measurements (three are those of functionals that match molecular beams, one of them RPBE), the mean absolute error was 0.41 eV (46% of the mean size) in rev-vdW-DF2, 0.50 (55%) in r²SCAN+rVV10, 0.35 (39%) in optB88-vdW and 0.16 (18%) in RPBE. On average rev-vdW-DF2 put the 7 from the gas 0.56 eV (77%) too low, the 5 splittings on the surface 0.29 eV (31%) too low and the 3 recombinations 0.28 eV (22%) too high. In rev-vdW-DF2, 29 differences between them of over 0.2 eV (0.87 on average) were 58% off, and 86% had the right sign. So rev-vdW-DF2 missed our pass mark (0.2 eV and 25%, with differences under 50% off and 85% right in sign). RPBE met it. Trends between faces are barely tested. No measured case had a halogen, a precursor or a large ligand, or was on Mo or a silicide.", "In all 26 whole reactions that were checked against tabulated enthalpies (of metal halides, carbonyls and RuO₄), all four methods put the way from the gaseous precursor to the film too far uphill, by a mean 1.6 to 1.9 eV a molecule (47% to 57% of the mean size). Their spread doesn't show this error, and how it's shared among the steps is unknown.", "A random 162 steps were searched again on PET-MAD alone, about three times as hard and from another seed. In rev-vdW-DF2 its top was over 0.1 eV lower (about 14% of a typical barrier) in 24, and that much higher in 11. Only 10 of the lower ones were converged saddles that lead to the products, and those were at most 0.5 eV lower.", "As a test of the program alone, VASP made r²SCAN+rVV10 single points on the same structures for 1099 steps of smaller fragments without spin. Its barriers differed from our DFT code's by a mean 0.004 eV (0.6% of their mean size), and by at most 0.03."], "outcome": "The top is a saddle that was converged on DFT's forces, with a negative curvature along its mode. DFT relaxations from its two sides gave the structures before and after it. Those could stop at 0.05 eV/Å, so either may be a shelf and no true minimum.", "top_above_the_reactants_eV": {"rev-vdW-DF2": 0.69, "r²SCAN+rVV10": 0.82, "optB88-vdW": 0.7, "RPBE": 0.64, "range": "0.18 eV, 25% of their mean size (0.13 eV without RPBE)"}, "top_above_the_free_molecule_eV": {"rev-vdW-DF2": -1.52, "r²SCAN+rVV10": -1.66, "optB88-vdW": -1.53, "RPBE": -0.94, "range": "0.72 eV, 51% of their mean size (0.14 eV without RPBE)", "signs": "agree"}, "reaction_energy_eV": {"rev-vdW-DF2": 0.45, "r²SCAN+rVV10": 0.55, "optB88-vdW": 0.48, "RPBE": 0.47, "range": "0.10 eV, 21% of their mean size (0.10 eV without RPBE)", "signs": "agree"}, "rates": {"about": "By transition-state theory, at kT/h over the highest in free energy of the top and the two sides, with no tunnelling, diffusion or count of equivalent paths. Where two fragments meet, a constant is per site, and is to be multiplied by both coverages. The adsorbate's atoms vibrate harmonically on a rigid slab, with imaginary modes and those under 50 cm⁻¹ raised to that, which understates the entropy of what is loosely bound.", "°C": [200, 300, 400], "forward": {"rev-vdW-DF2_zero_point_change_to_the_top_eV": -0.02, "rev-vdW-DF2_prefactor_over_the_top_at_300_°C_per_s": "1.0e+13", "log10_rate_constant_per_s": {"rev-vdW-DF2": [5.9, 7.2, 8.1], "r²SCAN+rVV10": [4.5, 6.0, 7.1], "optB88-vdW": [5.7, 7.0, 8.0], "RPBE": [6.4, 7.6, 8.4], "range": [1.9, 1.6, 1.3], "range_without_RPBE": [1.4, 1.2, 1.0]}}, "backward": {"rev-vdW-DF2_zero_point_change_to_the_top_eV": -0.01, "rev-vdW-DF2_prefactor_over_the_top_at_300_°C_per_s": "4.9e+12", "log10_rate_constant_per_s": {"rev-vdW-DF2": [10.2, 10.7, 11.0], "r²SCAN+rVV10": [9.9, 10.4, 10.7], "optB88-vdW": [10.3, 10.7, 11.0], "RPBE": [10.9, 11.2, 11.4], "range": [1.0, 0.8, 0.7], "range_without_RPBE": [0.4, 0.3, 0.3]}}, "from_the_gas": {"about": "Of an ideal gas that is trapped at every collision, and then either leaves or takes this step, on 15 sites a nm².", "collisions_per_site_and_s_at_10_Pa": [8100.0, 7300.0, 6800.0], "log10_chance_per_collision": {"rev-vdW-DF2": [0.0, 0.0, 0.0], "r²SCAN+rVV10": [0.0, 0.0, 0.0], "optB88-vdW": [0.0, 0.0, 0.0], "RPBE": [0.0, 0.0, 0.0], "range": [0.0, 0.0, 0.0], "range_without_RPBE": [0.0, 0.0, 0.0]}}}, "in_rev-vdW-DF2": {"apart": {"AlClF2*": "Al to 4 Al and 1 Ti; F to 1 Al (×2)", "AlClF*": "Al to 4 Al and 1 Ti; F to 1 Al", "F*": "F to 2 Al"}, "along_the_path": {"before": {"eV_against_the_top_on_the_structures_mesh": -0.64, "parting_Al1–F4_Å": 1.84, "bonded": "Al to 4 Al and 1 Ti; F to 1 Al (×2)"}, "top": {"eV_against_the_top_on_the_structures_mesh": 0.0, "parting_Al1–F4_Å": 3.25, "bonded": "Al to 4 Al and 1 Ti; F to 1 Al (×2)"}, "after": {"eV_against_the_top_on_the_structures_mesh": -0.21, "parting_Al1–F4_Å": 3.68, "bonded": "Al to 4 Al and 1 Ti; F to 1 Al; F to 2 Al"}}, "at_the_top": {"bonds_to_the_slab_Å": {"Al1–Ti(s)": [2.61], "Al1–Al(s)": [2.72, 2.81, 2.93, 3.03], "F3–Al(s)": [1.91], "F4–Al(s)": [1.75]}, "own_bonds_Å": {"Al1–Cl2": 2.14, "Al1–F3": 1.84}, "bader_charge_e": -1.66, "bader_charges_e": {"Al1": 1.04, "Cl2": -0.8, "F3": -0.97, "F4": -0.93}, "work_function_eV": {"clean": 4.29, "with_it": 4.91}, "d_band_centre_of_the_bonded_atoms_when_clean_eV": 1.13, "largest_move_of_a_slab_atom_Å": 0.21, "wavenumbers_cm-1": "115i 37 62 98 111 141 177 203 306 472 488 508", "structure_Å": "Al1 0.00 0.00 1.33; Cl2 1.01 -0.50 3.15; F3 -1.46 0.97 1.90; F4 -2.02 -2.53 1.62; Ti(s) 0.01 -0.27 -1.26; Al(s) -2.13 1.18 0.13; Al(s) 2.19 1.13 -0.01; Al(s) 2.14 -1.66 -0.01; Al(s) -2.06 -1.67 0.10"}}, "notes": ["No barrier was sought between the gas and its adsorbed state."], "run_times": ["a search for a fragment's poses with the learned potential PET-MAD (88 atoms): 926 s on 16 vCPUs (Intel Xeon).", "a search for a step's saddles with the learned potential PET-MAD (88 atoms): 1,017 s on 16 vCPUs (Intel Xeon).", "rev-vdW-DF2 search for a saddle and its ends in our DFT code, with the learned potential PET-MAD choosing the steps, 2 runs (88 atoms): 1,255 to 1,305 s each on 16 vCPUs (Intel Xeon).", "rev-vdW-DF2 relaxation of a slab in our DFT code (84 atoms): 24 s on 16 vCPUs (AMD EPYC).", "rev-vdW-DF2 single point on a slab in our DFT code, with a search for lower electronic states, 3 runs (84 to 88 atoms): 22 to 260 s each on 16 vCPUs (AMD EPYC).", "r²SCAN+rVV10 single point on a slab in our DFT code, with a search for lower electronic states, 2 runs (84 to 88 atoms): 85 to 146 s each on 16 vCPUs (AMD EPYC).", "optB88-vdW single point on a slab in our DFT code, with a search for lower electronic states, 2 runs (84 to 88 atoms): 35 to 61 s each on 16 vCPUs (AMD EPYC, Intel Xeon).", "RPBE single point on a slab in our DFT code, with a search for lower electronic states, 2 runs (84 to 88 atoms): 26 to 37 s each on 16 vCPUs (AMD EPYC).", "searches for saddles and their ends with a learned potential, and not DFT (88 atoms): 20 s on one shared H100.", "rev-vdW-DF2 force constants of an adsorbate by finite differences in our DFT code (88 atoms): 629 s on 16 vCPUs (Intel Xeon)."]}